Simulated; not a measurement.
{"formula": "AgNO2", "space_group": "Imm2", "property": "large polarons", "method": {"name": "r²SCAN+rVV10, by Fröhlich's model and Feynman's solution of it, from the band masses, the Born charges and the vibrations at Γ, with the response to a field in r²SCAN", "program": "dft", "known_error": "In our tests on six simple semiconductors and halides, the electrons' coupling lay within 20% of the value that follows from measurements in five (listed by Devreese, arXiv:cond-mat/0004497) and was half of it in CuCl (whose measured phonon we took from memory), and holes, edges of d or f bands and compounds of Pb, Bi or Po weren't tested."}, "notes": ["Masses are in electron masses, at the polar phonons' energy from each band edge, and α is the Fröhlich coupling. The model leaves out short-range forces, which can trap a carrier whatever its α.", "Here k is in the reciprocal vectors of the cell that is given.", "The remaining notes are on the crystal's structure and ground state.", "r²SCAN+rVV10 puts Cu's and Ag's filled d levels too high, so such a compound's gap is typically 0.8 to 1.5 eV too narrow, and can close."], "caution": "Some of these results are doubtful; see the notes after them.", "values": {"electron_frohlich_coupling": null, "electron_polaron_binding_meV": null, "electron_polaron_mass_m_e": null, "hole_frohlich_coupling": null, "hole_polaron_binding_meV": null, "hole_polaron_mass_m_e": null, "mean_longitudinal_polar_phonon_meV": null}, "structure": {"cell": {"a": 3.159, "b": 6.336, "c": 5.115}, "sites": [["Ag", "2a", 0, 0, 0], ["N", "2a", 0, 0, 0.4414], ["O", "4d", 0, 0.1662, 0.5738]], "relaxed_in": "r²SCAN+rVV10", "starting_structure": "a measured one from the Crystallography Open Database"}, "ground_state": {"method": "r²SCAN+rVV10", "program": "dft", "energy_above_hull_meV_per_atom": 103, "magnetic_order": "none"}, "notes_on_the_results": {"notes": ["A polar vibration is so soft that the coupling depends on small errors in the forces. The lowest polar one lies at 29 cm⁻¹, and its kinetic energy is 38% O, 33% N and 29% Ag. Adding (2.5 meV)² to the square of each vibration's energy changes the coupling by more than our limit of 8%.", "ε∞ is 4.15 and ε₀ is too large to be sure of, and 1/ε∞ − 1/ε₀, as a mean over directions, is 0.174. The longitudinal polar modes that screen most lie between 6 and 35 meV. One mean stands for them only roughly. Of all this, only ε∞ counts as a value.", "Electrons, at the zone-boundary point k = (0.5, 0, 0.5): the conductivity mass is 1.6, and α uses ⟨√m⟩² = 1.7. Summed over the polar modes, α is 7.48, and with a mean phonon of 16 meV the length √(ħ/2mω) is 11.9 Å. The polaron is bound by 138 meV, and its mass is 69. With the band's anisotropy, the coupling is taken to add to the polaron's mass as α = 8.42 would in a round band. By direction and band, the masses run from about 1.1 to 4.2 or more, so one mass stands for them only roughly. The polaron's binding and mass are unsure, since so strongly coupled a carrier may well trap itself and hop, which a large polaron's model doesn't describe. None of these numbers for the electrons counts as a value, since they rest on that soft vibration.", "Holes, at the zone-boundary point k = (0.5, 0.5, 0): the conductivity mass is 1.6, and α uses ⟨√m⟩² = 1.7. Summed over the polar modes, α is 7.89, and with a mean phonon of 15 meV the length √(ħ/2mω) is 12.2 Å. The polaron is bound by 142 meV, and its mass is 68. By direction and band, the masses run from about 1.2 to 4.2 or more, so one mass stands for them only roughly. The polaron's binding and mass are unsure, since so strongly coupled a carrier may well trap itself and hop, which a large polaron's model doesn't describe. None of these numbers for the holes counts as a value, since they rest on that soft vibration.", "In this method a strain lowers the structure's energy, so it is mechanically unstable, and these values are for it undistorted.", "With so narrow a calculated gap, ε∞ and a light band's mass can be far off, and the polarons' values with them.", "The remaining notes are on the crystal's structure and ground state.", "Its volume ends 9% smaller and its cell's a ends 10% shorter than in the measured structure from which it began, which is beyond the usual error.", "The crystal's strongest bonds, judged by their lengths, formed chains before its relaxation, and now form a three-dimensional network."]}, "run_times": {"this_property": ["r²SCAN+rVV10 finite-difference Γ-point phonons with their ground state (4 atoms, 288 k-points): 20 s on 16 vCPUs (AMD EPYC).", "r²SCAN DFPT permittivity and Born charges with their ground state (4 atoms, 288 k-points, further k-points of its own for the field's response): 52 s on 4 vCPUs (Intel Xeon).", "r²SCAN+rVV10 single point with band energies, 3 runs (4 atoms, 192 k-points): from 7 s (bands at 105 k-points) to 7 s (bands at 11 k-points) on 4 vCPUs (AMD EPYC), summing to 21 s.", "Together these used 10 vCPU-minutes."]}}